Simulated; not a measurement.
{"property": "adsorption energy", "adsorbate": "Ru(chd)(CO)3", "adsorbate_name": "tricarbonyl(1,3-cyclohexadiene)ruthenium", "adsorbate_formula": "C9H8O3Ru", "surface": "bare W(110)", "series": ["Adsorption of compounds of Ru on bare W(110), changing the ligands", "Adsorption of Ru(chd)(CO)3 on the close-packed faces of bare metals, changing the metal", "Adsorption of Ru(chd)(CO)3 on the metals, nitrides and oxides that meet in selective deposition, changing the surface"], "definition": "The energy of the slab with one adsorbate, less those of the relaxed clean slab and the free adsorbate, so that a negative one means binding. It has no zero-point, thermal or spin–orbit term.", "method": "Plane-wave PAW DFT, with a dipole correction and Gaussian smearing of 0.2 eV, extrapolated to none. r²SCAN+rVV10 relaxed the slabs at a cutoff of 570 eV with a Γ-centred 3×3 mesh. rev-vdW-DF2 and vdW-DF2 each relaxed the lowest structure and its references again, with no search of its own (so a looser form may be lower in it) and with the slab scaled to its own lattice, at 510 eV (570 for vdW-DF2). The free adsorbate is in a box, at Γ with 0.01 eV of smearing, relaxed from a conformer that the learned potential OrbMol chose. The DFT code's cutoffs are the middle of a smooth edge, and its single points have its search for lower electronic states. The slab's runs have no spin, and that with the adsorbate was tested for a magnetic state.", "slab": "The slab was cut from the bulk crystal, with 4 atomic layers. The lowest 2 are held at the bulk's places. Its cell has 64 W, and one adsorbate on one side, which is 0.88 per nm².", "search": "The learned potential PET-MAD with D3 and another learned potential proposed poses from 240 starts and 48 further moves. DFT took a few steps in 17 trials, and went on to relax 8. The search was for the whole molecule, and didn't look for its reactions, whose products may lie much lower. A further search with PET-MAD, from 80 more starts, let the molecule's ligands slip on its metal, and DFT's trials include its best whole poses. Starts were put in contact, so a barrier may lie between the gas and a structure here.", "known_errors": "Against 16 measured energies of NH₃ and small organic molecules on Cu, Ag, Au and Pt, r²SCAN+rVV10 failed our check. It missed them by 0.22 eV on average (31% of their mean), always binding too strongly, and changes between like cases by 0.22 eV (42%). The other methods' errors in the energies were 11% in rev-vdW-DF2, 34% in vdW-DF2 and 55% in RPBE (4 cases). None of those adsorbates had Ru. Against the RPA on its own structures, on Cu, Ru, Mo and TiN, r²SCAN+rVV10 bound molecules more strongly by 0.42 eV on average (44%, in 38 cases), and atoms and radicals by 0.45 eV (12%, in 17). rev-vdW-DF2 did so by 21% and 13%. In 70 random cases, two searches that were at least as thorough as this one differed by over 0.05 eV in five (by up to 1.2 eV, or about 50%), and in a sixth only one of them found a minimum with the molecule whole. So a lower structure is missed in a few per cent or more. In 25 cases, 1.3 to 2 times the area moved the energy by 0.02 eV on average (1%), and 0.19 at most. On ten metallic faces two more held layers moved CO's and O's energies by 0.06 eV on average (2%), and by 0.13 at most.", "notes": ["A ligand has slipped or loosened, so that 5 of the molecule's 7 Ru–C bonds are still near a normal length."], "doubts": ["Some of these results are doubtful; see the notes after them."], "adsorption_energy_eV": {"r²SCAN+rVV10": -6.1, "rev-vdW-DF2": -5.32, "vdW-DF2": -2.59}, "agreement": "The 3 functionals agree on the sign. They span 3.51 eV, or 58% of r²SCAN+rVV10's value.", "in_r²SCAN+rVV10": {"geometry": {"about": "A bond here is a distance within 0.4 Å of the sum of two covalent radii, or 0.3 Å with H.", "binding": "Its Ru is bonded to 2 W of the surface; 3 of its C are each bonded to 3 W of the surface; 2 of its O are each bonded to 1 W of the surface; 1 of its C is bonded to 2 W of the surface; 3 of its H are each bonded to 1 W of the surface; 1 of its C is bonded to 1 W of the surface. Within the adsorbate 2 Ru–C bonds opened.", "bonds_to_the_surface": {"adsorbate Ru (which had bonds to 7 C) to surface W": {"ang": [2.55, 2.96], "bond_index_ICOBI": [0.43, 0.24]}, "adsorbate C (which had bonds to 1 O and 1 Ru) to surface W": {"ang": [2.12, 2.14, 2.33, 2.34, 2.34, 2.35], "bond_index_ICOBI": [0.69, 0.65, 0.27, 0.33, 0.25, 0.32]}, "adsorbate O (which had bonds to 1 C) to surface W": {"ang": [2.03, 2.05], "bond_index_ICOBI": [0.55, 0.53]}, "adsorbate C (which had bonds to 2 C, 1 H and 1 Ru) to surface W": {"ang": [2.22, 2.32, 2.38, 2.51, 2.51], "bond_index_ICOBI": [0.44, 0.31, 0.32, 0.22, 0.18]}, "adsorbate H (which had bonds to 1 C) to surface W": {"ang": [1.95, 2.1, 2.12], "bond_index_ICOBI": [0.12, 0.08, 0.08]}, "adsorbate C (which had bonds to 2 C and 2 H) to surface W": {"ang": [2.65], "bond_index_ICOBI": [0.1]}}, "height_of_its_lowest_C_over_the_outermost_W_ang": 1.53, "its_most_changed_bonds_free_and_adsorbed_ang": {"Ru–C": [[2.223, 3.924], [2.195, 3.129], [2.224, 2.384], [2.194, 2.339]], "C–O": [[1.146, 1.333], [1.146, 1.324], [1.146, 1.147]], "C–H": [[1.086, 1.173], [1.083, 1.143], [1.091, 1.143], [1.091, 1.096]]}, "largest_move_in_the_slab_but_for_H_ang": {"W": 0.15}, "shortest_distance_to_its_periodic_images_ang": 3.98}, "parts_of_the_energy_eV": {"straining_the_slab": 0.63, "straining_the_adsorbate": 7.4, "between_its_periodic_images_without_the_slab": -0.09, "joining_the_two_in_those_shapes": -14.04}, "rVV10's_term_within_the_whole_eV": -1.25, "bader_charges_e": {"net_on_the_adsorbate's_atoms": -3.03, "at_its_closest_bonds_before_and_after": {"adsorbate O (which had bonds to 1 C)": [-1.19, -1.13], "adsorbate Ru (which had bonds to 7 C)": [0.85, 0.46], "adsorbate C (which had bonds to 1 O and 1 Ru)": [1.0, -0.1], "adsorbate C (which had bonds to 2 C, 1 H and 1 Ru)": [-0.11, -0.32]}}, "dipole_of_the_free_adsorbate_debye": 3.11, "work_function_clean_and_covered_eV": [4.99, 4.34], "d_band_centre_of_the_clean_site_from_the_fermi_level_eV": {"W": 0.0}, "other_relaxed_structures": [{"binding": "Its Ru is bonded to 1 W of the surface; 3 of its C are each bonded to 3 W of the surface; 2 of its O are each bonded to 2 W of the surface; 1 of its O is bonded to 1 W of the surface.", "closest_bonds": ["adsorbate Ru (which had bonds to 7 C) to surface W, 2.73 Å", "adsorbate C (which had bonds to 1 O and 1 Ru) to surface W, 2.15 Å"], "energy_from_the_same_zero_eV": -5.76}, {"binding": "3 of its C are each bonded to 3 W of the surface; 2 of its O are each bonded to 1 W of the surface; 1 of its O is bonded to 2 W of the surface.", "closest_bonds": ["adsorbate C (which had bonds to 1 O and 1 Ru) to surface W, 2.10 Å", "adsorbate C (which had bonds to 1 O and 1 Ru) to surface W, 2.15 Å"], "energy_from_the_same_zero_eV": -5.72}, {"binding": "It is split into C8H8O2Ru (bonded to the surface's W) and CO (bonded to the surface's W). Within the adsorbate 1 Ru–C bond opened.", "energy_from_the_same_zero_eV": -6.06}], "structure": {"about": "In Å, from the slab's nearest atom, with z along the outward normal.", "cell_ang": [[10.951, 0.0, 0.0], [-3.65, 10.325, 0.0], [0.0, 0.0, 28.0]], "adsorbate": ["Ru 3.06 4.25 2.24", "C 0.20 3.35 3.54", "C -0.51 2.28 2.72", "C 0.36 1.44 1.78", "C 1.84 1.38 1.99", "C 2.41 2.17 3.08", "C 1.66 3.10 3.79", "H -0.30 3.43 4.51", "H 0.06 4.32 3.05", "H -1.09 1.60 3.35", "H -1.36 2.81 2.16", "H -0.01 0.34 1.92", "H 2.18 0.29 2.10", "H 3.38 1.85 3.46", "H 2.04 3.42 4.75", "C 2.23 5.99 1.61", "O 2.39 7.22 2.11", "C 4.98 4.11 1.60", "O 6.07 4.67 2.10", "C 3.69 5.06 3.82", "O 4.09 5.61 4.74"], "nearest_atoms_of_the_slab": ["W 0.00 0.00 0.00", "W 2.79 7.77 0.19", "W 6.43 5.22 0.16", "W 2.82 0.03 0.12", "W -0.88 2.60 0.11", "W 0.95 5.17 0.13", "W 4.61 2.63 0.10", "W 1.87 2.56 0.12", "W 3.71 5.23 -0.03", "W -3.57 2.57 0.03", "W -0.01 7.80 0.07", "W -1.77 5.20 0.03", "W -2.74 0.03 0.01", "W 0.97 -2.55 0.03", "W 5.51 3.91 -2.12", "W 1.87 6.49 -2.11", "W 5.52 7.78 -0.02", "W 1.85 10.38 0.04"]}}, "as_the_other_functionals_relaxed_it": {"rev-vdW-DF2": {"lattice_longer_by_percent": 0.3, "bond_from_its_Ru_to_W_ang": 2.57}, "vdW-DF2": {"lattice_longer_by_percent": 2.7, "binding": "Its Ru is bonded to 2 W of the surface; 3 of its C are each bonded to 3 W of the surface; 2 of its O are each bonded to 1 W of the surface; 1 of its C is bonded to 2 W of the surface; 2 of its H are each bonded to 1 W of the surface. Within the adsorbate 2 Ru–C bonds opened.", "bond_from_its_Ru_to_W_ang": 2.65}}, "orbital_levels_from_the_vacuum_eV": {"about": "An empty level within 1.2 eV of the vacuum is left out.", "r²SCAN+rVV10": {"free_adsorbate": {"highest_filled": -5.76, "lowest_empty": -1.55}}}, "notes_on_the_results": {"doubts": ["It counts as whole, but has 2 Ru–C bonds stretched by over 18%, and so has gone part of the way to a reaction."]}, "runs_below": "They are those on the slab with its adsorbate, and any that ran out of memory. The references' had like inputs, and are left out with their warnings. The first steps were stopped after six on purpose, which the DFT code can call a failure.", "run_times": ["relaxations with a learned potential, and not DFT (85 atoms): 43 s on one shared H100.", "search for poses with the learned potential PET-MAD-S 1.6.0 and D3, 2 runs (85 atoms): 1,313 to 1,336 s each on 16 vCPUs (AMD EPYC).", "r²SCAN+rVV10 first steps from several poses in the DFT code, 5 runs (85 atoms): 1,323 to 2,878 s each on 8 vCPUs (AMD EPYC, Intel Xeon).", "r²SCAN+rVV10 relaxation, 8 runs (85 atoms): 417 to 2,227 s each on 8 vCPUs (AMD EPYC).", "r²SCAN+rVV10 single point (85 atoms): 1,316 s on 16 vCPUs (AMD EPYC).", "r²SCAN+rVV10 single point, 3 runs (85 atoms): 369 to 514 s each on 8 vCPUs (AMD EPYC).", "run in the DFT code that needed more memory, 2 runs: 143 to 329 s each on 8 vCPUs (AMD EPYC, Intel Xeon).", "rev-vdW-DF2 relaxation (85 atoms): 1,143 s on 8 vCPUs (Intel Xeon).", "rev-vdW-DF2 single point (85 atoms): 245 s on 8 vCPUs (Intel Xeon).", "vdW-DF2 relaxation (85 atoms): 479 s on 16 vCPUs (AMD EPYC).", "vdW-DF2 single point (85 atoms): 81 s on 16 vCPUs (AMD EPYC)."]}